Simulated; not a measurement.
{"formula": "HfZrO4", "space_group": "P2_1", "property": "point defect", "of": {"defect": "S on O's site", "site": ["O", "2a", 0.428, 0.1387, 0.3662]}, "method": {"name": "r²SCAN supercell at one k-point, searched from several starting structures in PBEsol, corrected for its size, and set against HSE06's band edges, with the energies of the states that are stable or nearly so from a larger supercell of 192 atoms", "program": "VASP 6.6.1, with our DFT code for the band edges and the permittivity, and pydefect 0.10.1 for the correction", "known_error": "This sort of defect wasn't checked systematically, but donors' levels deeper than 0.1 eV were 0.4 eV from measured ones on average, and anion vacancies' 0.6 eV; formation energies were 0.5 eV off for Schottky and Frenkel pairs, nearly all in halides, and a like calculation of neutral oxygen vacancies was 0.8 eV off; those tests had no larger supercell."}, "notes": ["The remaining notes are on the crystal's structure and ground state.", "The gap in r²SCAN is typically 20 to 30% too narrow, by our tests."], "caution": "Some of these results are doubtful; see the notes after them.", "structure": {"cell": {"a": 5.051, "b": 5.078, "c": 5.267, "beta": 90.03}, "sites": [["Hf", "2a", 0.2324, 0, 0.032], ["Zr", "2a", 0.2341, 0.5011, 0.4687], ["O", "2a", 0.0367, 0.2498, 0.7327], ["O", "2a", 0.0386, 0.7501, 0.7709], ["O", "2a", 0.428, 0.1387, 0.3662], ["O", "2a", 0.4338, 0.6433, 0.133]], "relaxed_in": "r²SCAN", "starting_structure": "an ordered model of a disordered alloy, made by putting other elements into a structure from the Materials Project or the Crystallography Open Database and relaxing it with the learned potential PET-OMat"}, "values": {"host_band_gap_eV": 5.71, "stable_charges": [4, 2, 0], "further_charges_may_be_stable": true, "transition_levels": [{"charges": "+4/+2", "above_valence_band_eV": 1.33, "below_conduction_band_eV": 4.38}, {"charges": "+2/0", "above_valence_band_eV": 1.83, "below_conduction_band_eV": 3.87}], "formation_energy_with_fermi_level_at_valence_band_top_eV": {"+4": -4.07, "+3": -2.1, "+2": -1.42, "+1": 0.73, "0": 2.25}, "formation_energy_with_fermi_level_in_mid_gap_eV": 2.25, "growth_for_these_energies": {"favours_the_defect": "most", "chemical_potentials_from_elements_at_0_K_eV": {"S": -0.11, "O": -2.94}, "in_equilibrium_with": ["the phases into which the crystal would decompose, in its place", "solid ZrO₂ from the Materials Project", "solid ZrOS from the Materials Project"]}, "capture_of_a_carrier": {"charge_before": 2, "captures": "electron", "zero_phonon_line_eV": 3.56, "relaxation_energy_eV": 2.6, "mean_phonon_energy_meV": 43, "huang_rhys_factor": 60.6, "classical_barrier_to_nonradiative_capture_eV": 0.09, "emission_peak_if_radiative_eV": 0.96, "emission_width_at_300_K_eV": 0.95}}, "ground_state": {"method": "r²SCAN", "program": "our DFT code", "energy_above_hull_meV_per_atom": 19, "magnetic_order": "none"}, "notes_on_the_results": {"notes": ["Charges from +4 to −2 were calculated, in a supercell of 96 atoms whose images lie 10.5 Å apart. There, at one mean-value k-point, away from Γ, VASP relaxed 141 defect structures with PBEsol, and then, with r²SCAN, the best at each charge that the defect held. A relaxation stops, often at its first step in the second functional, once it is predicted to gain under 4 meV more in the first or 8 meV in the second, and that gain is counted. One that runs out of steps may have up to 50 meV left. The size correction (after Kumagai and Oba) uses a static permittivity of 20 to 26 by axis. Each of three sites of O had its own search through the charges. The numbers here are for the site O3, on which the defect costs least in r²SCAN, to within 0.1 eV, in mid-gap. Of the four sites that O has, only three were calculated.", "Aligned by the mean electrostatic potential, HSE06's valence-band top lies 0.72 eV below r²SCAN's, and its conduction-band bottom 0.42 eV above r²SCAN's, whose gap is 4.57 eV with the supercell's settings. These values leave out spin–orbit coupling, which narrows the ground state's gap by 0.03 eV. Unless it is said below, a deep level stays put while those edges move, so its depth changes by that edge's shift.", "With r²SCAN, VASP also relaxed the states that are stable or nearly so in a larger supercell, of 192 atoms whose images lie 14.3 Å apart, and corrected them likewise. That changed their energies by +0.26 eV at +4, +0.02 eV at +3, −0.04 eV at +2, +0.01 eV at +1, +0.02 eV at 0, +0.01 eV at −1 and +0.04 eV at −2. The results include those changes, while the structures, the relaxation that follows a capture and any other state's energy are the first cell's. Counting from the valence-band top, the first cell alone gave (+4/+2) at 1.48 eV; (+2/0) at 1.81 eV. A still larger cell might move (+4/+2) by up to as much again, either way.", "The level (+4/+2) takes more than one electron at once (negative U), and there the charge +3 lies 0.65 eV higher. The level (+2/0) takes more than one electron at once (negative U), and there the charge +1 lies 0.31 eV higher.", "At a charge of 0, it has 2 Zr at 2.36 to 2.51 Å, 1 Hf at 2.41 Å and 5 O at 2.60 to 2.82 Å, where O had 2 Zr at 2.04 to 2.15 Å, 1 Hf at 2.14 Å and 5 O at 2.53 to 2.99 Å, and lies 0.4 Å off the site. At a charge of +2, it has 1 O at 1.70 Å, where O had 2 Zr at 2.04 to 2.15 Å and 1 Hf at 2.14 Å (of which 1 Hf is now 2.42 Å away and 2 Zr are now 2.42 to 2.53 Å away), and lies 0.3 Å off the site, and one O atom has moved 0.8 Å towards the defect's site. At a charge of +4, it has 2 O at 1.59 to 1.62 Å, where O had 2 Zr at 2.04 to 2.15 Å and 1 Hf at 2.14 Å (of which 1 Hf is now 2.37 Å away and 2 Zr are now 2.53 to 3.53 Å away), and lies 1.2 Å off the site, and one Hf atom has moved 0.7 Å away from the defect's site.", "These energies put the crystal 19 meV per atom above its competing phases of other formulas, which is within the functional's error, so it is taken as level with them, which narrows the chemical potentials' range or fixes them.", "At a charge of +2 the defect can capture an electron from the conduction-band bottom, which frees 3.56 eV. The atoms then move, by 6.9 amu^½ Å in mass-weighted distance, and give 2.60 eV to phonons, so the emission peaks at 0.96 eV. Of that relaxation, 0.29 eV is the correction for the cell's size, mostly for the ions' polarisation beyond it. The motion and its forces are only those within the cell. By the forces that set off that motion, the phonons' mean energy is 43 meV, and so the Huang–Rhys factor is 61. That makes the band 0.79 eV wide at half its height in the cold, and 0.95 eV at 300 K. The two states' parabolas cross 0.09 eV up, which is the classical barrier to capture without light. Any error in HSE06's gap passes into these energies. This capture is at the level (+2/+1), 2.15 eV above the valence-band top and 3.56 eV below the conduction-band bottom. That isn't among the levels above, since the state at a charge of +1 misses being stable by 0.31 eV where it comes nearest. In that state, with one unpaired electron and 66% of the atoms' spin on one S and one O, it has 2 Zr at 2.36 to 2.52 Å, 5 O at 2.50 to 2.83 Å and 1 Hf at 2.52 Å, where O had 2 Zr at 2.04 to 2.15 Å, 1 Hf at 2.14 Å and 4 O at 2.53 to 2.99 Å, and lies 0.4 Å off the site. Stiff modes rule the phonons' mean energy, so the Huang–Rhys factor is a lower bound. The electron is taken from its band's edge, though by this method it first traps itself in this crystal, by 0.38 eV, which would lower the zero-phonon line by as much. In our tests in GaN, this method's emission peaks were 0.15 to 0.9 eV too low.", "The levels on the other sites are only for information, and are from r²SCAN's energies in the first supercell, counted from HSE06's valence-band top. On O1 it costs 0.65 eV more in mid-gap, and has (+4/+2) at 1.81 eV; (+2/0) at 1.90 eV; (0/−1) at 4.99 eV; (−1/−2) at 5.02 eV. On O2 it costs 0.66 eV more in mid-gap, and has (+4/+2) at 1.74 eV; (+2/0) at 1.89 eV, though not all of that is settled.", "These further numbers aren't settled. A state at a charge of −1 isn't counted, since a carrier is too loosely held for this method to be trusted on its energy. If it is counted, then by r²SCAN's own states, at +4, +3, +2, +1, 0, −1 and −2, (0/−1) lies 0.14 eV below the conduction-band bottom. A carrier in a wide orbital is counted from its band edge there, and moves with it from r²SCAN to HSE06. The energy of so spread an electron depends on the cell. At its one k-point, the perfect crystal's lowest empty level lies 0.03 eV above the conduction-band bottom.", "O₂ is taken as no richer than at 1000 K and 1 bar, and all else is at 0 K. With the Fermi level less than 1.02 eV above the valence-band top its energy is below zero, so it would form until it had pushed the Fermi level back.", "The size correction reaches 1.7 eV in the first supercell, so the energy at a charge of +4 is less sure. No charge more positive than +4 was calculated, though it may reach one, so a level may be missing, and the formation energy too high. An electron that might trap itself beside it wasn't sought. Only the nearest neighbours are listed, so longer bonds may be left out. An element's sites are numbered in the order in which the structure lists them. HSE06 often makes so wide a gap too narrow, by a few tenths of an eV or, in the widest, by over 2 eV, so levels may lie further from one edge or both than is given, and one just inside the true gap may be missed. The edges' error also passes into the formation energies of charged states, and of those with a shallow or localised carrier.", "The functionals r²SCAN, HSE06 and DD-RSH-CAM agree that this defect can turn positive (a donor level), but not on whether it can also turn negative (an acceptor level): in r²SCAN it is stable at a charge of +4, +2 and 0; in HSE06 and DD-RSH-CAM at +4, +2, 0, −1 and −2. A level counts here however deep it is, and needn't dope the crystal. In r²SCAN a state at a disputed charge isn't counted, so that difference may not be real. Further charges may be stable in each. Of the levels that can be compared, (+4/+2) differs most: r²SCAN, HSE06 and DD-RSH-CAM put it 23%, 25% and 31% of the way up their gaps, and differ by 8% of the gap. These results aren't independent: each hybrid starts from r²SCAN's structures and spins and tries no other charge, and r²SCAN takes HSE06's band edges."]}, "run_times": {"this_property": ["Our DFT code, r²SCAN single point (12 atoms, 90 k-points): 17 s on 4 vCPUs (Intel Xeon Platinum 8488C).", "Our DFT code, HSE06 single point with band energies (12 atoms, 36 k-points, bands at 9 k-points): 2.0 min on 16 vCPUs (AMD EPYC).", "Our DFT code, r²SCAN single point with band energies (12 atoms, 128 k-points, bands at 4 k-points): 21 s on 4 vCPUs (Intel Xeon).", "Our DFT code, r²SCAN DFPT Γ-point phonons, permittivity and Born charges with their ground state (12 atoms, 90 k-points, further k-points of its own for the field's response): 1.8 min on 4 vCPUs (Intel Xeon 6975P-C).", "pydefect, finite-size charge corrections, 172 runs: 1 to 6 s each on 4 vCPUs, summing to 6.6 min.", "Its runs, timed or not, include those on the perfect crystal, and any on an element, but not those behind its hull of competing phases."]}}